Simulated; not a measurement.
{"material": "amorphous Sn₆₀Ga₃₁W₉ oxide", "nominal_atomic_percent": {"Ga": 10.56, "O": 65.93, "Sn": 20.44, "W": 3.07}, "how_its_cells_were_made": "The learned potential PET-MAD-S 1.6 cooled 6 melts of about 98 atoms (starting temperature 3200 to 4000 K) at 71 to 88 K/ps, with its pressure corrected to DFT's, to 45% of their starting temperature, and then to 300 K in a few ps. VASP, in r²SCAN+rVV10 without spin, then relaxed each glass's atoms and volume at 0 K. Springs kept the hot anions from pairing. So fast a quench leaves more disorder than a real glass has, and the composition may really crystallise or unmix.", "cell": "Number 5 of 6. One cell's values scatter about the glass's.", "atoms_in_the_cell": {"Ga": 10, "O": 66, "Sn": 21, "W": 3}, "structure": {"method": "A learned potential's quench, last relaxed in r²SCAN+rVV10 by our DFT code.", "cubic_cell_side_angstrom": 10.674, "positions_angstrom": {"Ga": [[2.78, 4.11, 0.92], [7.08, 2.06, 2.24], [7.58, 7.51, 6.4], [3.89, 1.92, 3.2], [3.78, 0.85, 7.76], [9.4, 6.86, 9.02], [0.02, 9.71, 9.2], [2.85, 8.98, 10.41], [1.62, 7.63, 7.53], [6.94, 1.73, 8.81]], "O": [[9.68, 10.5, 5.19], [1.3, 10.03, 3.92], [8.0, 0.55, 1.57], [8.32, 1.66, 7.07], [5.8, 7.08, 6.89], [7.33, 9.34, 6.42], [0.18, 3.6, 7.07], [2.81, 0.98, 1.97], [6.78, 8.47, 1.21], [1.35, 4.14, 3.97], [3.72, 2.77, 10.5], [2.78, 2.39, 7.55], [8.23, 6.29, 7.62], [10.62, 1.12, 2.24], [2.29, 4.77, 7.35], [4.99, 10.23, 7.02], [9.3, 2.35, 0.17], [1.52, 8.62, 9.12], [4.08, 7.73, 9.71], [3.59, 10.56, 9.39], [9.46, 8.61, 8.22], [4.13, 0.06, 4.09], [0.79, 2.75, 9.5], [5.6, 8.32, 4.5], [7.56, 6.0, 10.12], [9.58, 9.4, 0.1], [4.85, 4.56, 7.07], [9.5, 4.08, 4.75], [9.5, 4.27, 2.1], [9.18, 8.74, 2.69], [3.37, 7.88, 6.96], [1.23, 3.08, 1.4], [0.86, 8.61, 6.14], [3.64, 2.74, 4.9], [7.48, 3.47, 9.15], [9.98, 6.67, 0.11], [0.43, 6.34, 8.11], [7.17, 4.2, 6.25], [7.25, 10.07, 3.77], [2.28, 4.71, 9.73], [9.8, 4.73, 9.36], [8.66, 1.92, 3.64], [5.23, 5.46, 4.41], [6.89, 3.63, 1.19], [8.18, 0.27, 9.02], [0.91, 0.29, 10.36], [0.08, 6.73, 3.09], [8.27, 7.15, 4.75], [2.19, 5.76, 1.46], [6.15, 0.73, 10.31], [0.09, 0.1, 7.54], [6.56, 8.52, 9.33], [2.5, 0.1, 6.43], [1.66, 8.78, 1.3], [4.97, 6.34, 1.56], [7.46, 6.14, 2.55], [5.37, 1.42, 2.17], [4.1, 9.58, 1.07], [5.19, 5.26, 9.45], [5.22, 2.11, 8.17], [3.97, 3.75, 2.39], [2.62, 5.85, 5.19], [3.09, 7.83, 3.64], [6.59, 3.43, 3.71], [0.81, 1.81, 5.01], [6.25, 1.65, 5.4]], "Sn": [[5.73, 4.82, 2.49], [9.14, 10.66, 3.19], [5.8, 10.36, 5.14], [1.9, 3.36, 5.86], [2.0, 6.05, 3.34], [9.11, 5.65, 3.6], [4.24, 7.01, 5.28], [7.17, 8.11, 3.17], [7.56, 9.95, 0.01], [8.14, 2.69, 5.44], [2.95, 9.67, 2.77], [8.49, 4.31, 0.19], [4.33, 0.9, 0.44], [10.51, 8.02, 1.36], [10.64, 2.87, 3.31], [5.83, 7.01, 10.63], [6.71, 5.03, 8.11], [3.87, 3.78, 8.67], [8.83, 10.39, 7.17], [5.36, 3.63, 5.41], [4.95, 8.55, 8.09]], "W": [[0.33, 1.86, 0.33], [0.78, 4.46, 8.54], [0.96, 10.37, 5.68]]}}, "density": {"method": "The volume that VASP's r²SCAN+rVV10 gave after the learned potential's quench.", "known_error": "It was 4% from the measured density (root mean square) in 45 oxide glasses and dense films.", "g_per_cm3": 6.55}, "thermal_conductivity": {"method": "Calculated by the harmonic theory of Allen and Feldman, in r²SCAN+rVV10 without spin, by our plane-wave PAW DFT code. That relaxed the cell's atoms again at its volume, to 0.003 eV/Å, and found its force constants by perturbation theory, at 500 eV and Γ. They were interpolated to 4×4×4 wavevectors, with the long-ranged forces of the Born charges. A mode's diffusivity sums its couplings to the others by the heat flux, and we gave that sum's delta function a Gaussian's standard deviation of 1.1 meV, which is four spacings of the lower half of the modes. The modes have Bose–Einstein statistics, and the structure is frozen at every temperature. Anharmonicity, the long free paths of sound waves, any electrons' heat and a film's interfaces are left out.", "known_error": "It usually reads low, and it failed its check on films. For about 55 bulk oxide glasses at room temperature, it gave a median 0.8 of the measured value, and 0.65 to 1.1 for eight in ten. About a quarter of those were measured as diffusivities, which we multiplied by our own heat capacities. For 19 oxide and nitride films the median was 0.8 too, but that range was 0.5 to 1.6, and it predicted the changes between one laboratory's films no better than assuming none. In–Zn and In–Ga–Zn oxides read 0.45 to 0.75, and no oxide of Hf or Zr could be checked. Other temperatures are nearly unchecked, and the cold values can be much lower still, as Si₃N₄'s was at 100 K.", "at_300_k_w_per_m_k": 0.827, "along_x_y_and_z_at_300_k_w_per_m_k": [0.776, 0.819, 0.886], "by_temperature_w_per_m_k": {"100 K": 0.429, "150 K": 0.584, "200 K": 0.694, "250 K": 0.772, "300 K": 0.827, "400 K": 0.895, "500 K": 0.933, "600 K": 0.955}}, "dielectric_response": {"method": "Perturbation theory in r²SCAN+rVV10 by our DFT code, on a shifted 2×2×2 mesh, with the ions' part from the harmonic modes at Γ. One soft mode can dominate that part in a cell.", "known_error": "These weren't themselves checked against measurements. In 356 oxide cells both constants were a median 2% above those of a method in VASP, whose static constant erred by about 25% against measured oxides. That one was 1.6 to 1.8 times too high for five of nine films with much La or Zr, and only 0.4 to 0.6 of the four highest measured constants, those of Nb₂O₅, SrTa₂O₆, LaLuO₃ and a bismuth borate.", "electronic_dielectric_constant": 4.3, "static_dielectric_constant": 14.7, "mean_born_charges_e": {"Ga": 3.25, "O": -2.1, "Sn": 4.19, "W": 6.12}}, "run_times": ["r²SCAN+rVV10 relaxation, perturbation theory with a field and Allen–Feldman sums in our DFT code (100 atoms): 666 s on 16 vCPUs (Intel Xeon)."]}